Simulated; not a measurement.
{"formula": "Ga4GeSb2Te", "space_group": "I-42m", "property": "spin–orbit splittings at the band edges", "method": {"name": "r²SCAN with spin–orbit coupling", "program": "dft", "known_error": "In our tests on 11 semiconductors with no atom heavier than tellurium, r²SCAN's split-off energies were typically 5% under the measured ones (in Carrier and Wei, arXiv:cond-mat/0403409), while its gaps are usually too narrow, and its spin splittings have had only one test against measurement (Sakano et al., arXiv:1205.3005)."}, "notes": ["The bands, and so the gap, were made self-consistent with spin–orbit coupling, with no atom moved.", "The remaining notes are on the crystal's structure and ground state.", "The ground state's two gaps alone don't show whether spin–orbit coupling has inverted the bands.", "Without spin–orbit coupling, a narrow gap in r²SCAN+rVV10 of a compound of Sb, Te, Hg or Tl can be too wide as well as too narrow.", "With spin–orbit coupling a gap in r²SCAN+rVV10 is usually too narrow, unless the bands are inverted, so it needn't be nearer the real one than the gap without."], "caution": "Some of these results are doubtful; see the notes after them.", "values": {"r²SCAN_gap_without_the_coupling_eV": 0.57, "r²SCAN_gap_with_the_coupling_eV": 0.37, "valence_top_at": "Γ", "conduction_bottom_at": "Γ", "valence_split_off_energy_eV": 0.61, "valence_spin_splitting_meV": 0, "valence_spin_splitting_coefficient_α_eV_Å": 0.07, "conduction_spin_splitting_meV": 0, "conduction_spin_splitting_coefficient_α_eV_Å": 0.08}, "structure": {"cell": {"a": 6.023, "c": 12.047}, "sites": [["Ga", "8i", 0.228, 0.228, 0.1222], ["Ge", "2a", 0, 0, 0], ["Sb", "4d", 0, 0.5, 0.25], ["Te", "2b", 0, 0, 0.5]], "relaxed_in": "r²SCAN+rVV10", "starting_structure": "a calculated one, made by putting other elements into a structure from the Materials Project or the Crystallography Open Database and relaxing it with the learned potential PET-OMat"}, "ground_state": {"method": "r²SCAN+rVV10", "program": "dft", "energy_above_hull_meV_per_atom": 5, "magnetic_order": "none"}, "notes_on_the_results": {"notes": ["In so narrow a gap the coupling may have inverted the bands, which this calculation doesn't check.", "r²SCAN's gap with the coupling, 0.37 eV, is well under HSE06's with spin–orbit coupling, 0.69, which can make the spin splittings many times too large.", "Without the coupling, the valence edge at Γ has three levels within 63 meV. With it, the second pair of levels there lies 52 meV lower than the first, and the third 641 meV lower. That fits one threefold level which the crystal field has split, with a split-off energy of 613 meV, though the levels' orbitals weren't examined.", "Without the coupling, the conduction edge isn't a threefold level that lies clear of the other bands, so it gets no split-off energy.", "Spins at the valence edge: the band's two branches lie within 1 meV of each other. Near Γ they part by 2αk, with a linear coefficient α of 0.07 eV Å across [0 0 1] and next to nothing along it. The two branches carry next to no spin. What they have is about 2% of a full spin, and its share on one axis, 50%, doesn't count.", "Spins at the conduction edge: the band's two branches lie within 1 meV of each other. Near Γ they part by 2αk, with a linear coefficient α of 0.08 eV Å across [0 0 1] and next to nothing along it. The spins turn the opposite way to k as k goes round the point, in Dresselhaus's pattern. Their component along any one axis makes up at most 50% of their squared length, with each direction of k weighted by its splitting squared."]}, "run_times": {"this_property": ["r²SCAN single point, 2 runs (8 atoms): 4 s (75 k-points) and 7 s (200 k-points) on 4 vCPUs (AMD EPYC).", "r²SCAN single point with band energies, 2 runs (8 atoms, 5×5×5 k-mesh): 15 s (bands at 7 k-points) and 18 s (bands at 70 k-points) on 4 vCPUs (AMD EPYC).", "r²SCAN+SOC single point with band energies (8 atoms, 75 k-points, with a search for the band edges): 97 s on 16 vCPUs (AMD EPYC).", "Together these used 29 vCPU-minutes."]}}